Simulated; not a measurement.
{"formula": "LiInW2O8", "space_group": "C2/c", "property": "large polarons", "method": {"name": "r²SCAN, by Fröhlich's model and Feynman's solution of it, from the band masses, the Born charges and the vibrations at Γ", "program": "dft", "known_error": "In our tests on six simple semiconductors and halides, the electrons' coupling lay within 20% of the value that follows from measurements in five (listed by Devreese, arXiv:cond-mat/0004497) and was half of it in CuCl (whose measured phonon we took from memory), and holes, edges of d or f bands and compounds of Pb, Bi or Po weren't tested."}, "notes": ["Spin–orbit coupling is left out. Where an edge is made of the levels of In or W, other than s levels, it can change that carrier's mass severalfold, and the other values change with the mass.", "Masses are in electron masses, at the polar phonons' energy from each band edge, and α is the Fröhlich coupling. The model leaves out short-range forces, which can trap a carrier whatever its α.", "Here k is in the reciprocal vectors of the cell that is given.", "The remaining notes are on the crystal's structure and ground state.", "In a wide-gap oxide of Ti, V, Nb, Ta, Mo or W, the gap in r²SCAN is typically 0 to 15% below the measured edge of absorption, by our tests."], "values": {"electron_frohlich_coupling": 3.98, "electron_polaron_binding_meV": 304, "electron_polaron_mass_m_e": 9.3, "hole_frohlich_coupling": 3.85, "hole_polaron_binding_meV": 288, "hole_polaron_mass_m_e": 7.7, "mean_longitudinal_polar_phonon_meV": 71}, "structure": {"cell": {"a": 9.594, "b": 11.665, "c": 4.947, "beta": 90.96}, "sites": [["Li", "4e", 0, 0.1476, 0.25], ["In", "4e", 0, 0.6636, 0.25], ["W", "8f", 0.2421, 0.0899, 0.7474], ["O", "8f", 0.1288, 0.3175, 0.1038], ["O", "8f", 0.121, 0.1882, 0.5994], ["O", "8f", 0.1444, 0.4473, 0.5624], ["O", "8f", 0.1438, 0.0493, 0.0548]], "relaxed_in": "r²SCAN", "starting_structure": "a measured one from the Crystallography Open Database"}, "ground_state": {"method": "r²SCAN", "program": "dft", "energy_above_hull_meV_per_atom": 0, "magnetic_order": "none"}, "notes_on_the_results": {"notes": ["ε∞ is 4.36 and ε₀ is 14.7, and 1/ε∞ − 1/ε₀, as a mean over directions, is 0.161. The longitudinal polar modes that screen most lie between 41 and 114 meV.", "Electrons, at the zone-boundary point k = (0, 1, 0): the conductivity mass is 2.5, and α uses ⟨√m⟩² = 3.1. Summed over the polar modes, α is 3.98, and with a mean phonon of 72 meV the length √(ħ/2mω) is 4.1 Å. The polaron is bound by 304 meV, and its mass is 9.3. With the band's anisotropy, the coupling adds to the polaron's mass, to first order, as α = 5.21 would in a round band. By direction and band, the masses run from about 1.3 to 22 or more, so one mass stands for them only roughly. So heavy a carrier, with so short a length, may really be a small polaron, which this model doesn't describe. Many carriers would lie further from the edge than the band was followed, so the conductivity mass and the polaron's mass are rough.", "Holes, at a point near k = (0.51, 0.01, −0.28): the conductivity mass is 3.0, and α uses ⟨√m⟩² = 2.8. Summed over the polar modes, α is 3.85, and with a mean phonon of 71 meV the length √(ħ/2mω) is 4.4 Å. The polaron is bound by 288 meV, and its mass is 7.7. So heavy a carrier, with so short a length, may really be a small polaron, which this model doesn't describe. Another valley at the zone-boundary point k = (0, 1, 0), 0.09 eV further from the gap, is left out.", "Each band within 0.12 eV of an edge is calculated out to 0.4 Å⁻¹ from it, and interpolated smoothly between the calculated directions. The conductivity mass is from the carriers' mean squared speed in those bands, by Boltzmann's weights. Their kT is set to two fifths of the phonons' energy, so that a parabolic band's current would be carried at that energy.", "For the coupling and the range of masses, a band is taken as a parabola in each direction, which understates α and the polaron's mass where it flattens further out. Where it doesn't reach the phonons' energy, the parabola is fitted where it comes nearest to that, and is rough. In the coupling, a split-off band counts by its Boltzmann factor at 300 K, or is left out if it's over 0.04 eV away and flat in some direction. A polaron's mass is the conductivity mass times the factor that Feynman's whole solution gives for the ellipsoid that best fits its band."]}, "run_times": {"this_property": ["r²SCAN DFPT Γ-point phonons, permittivity and Born charges with their ground state (24 atoms, 36 k-points, further k-points of its own for the field's response): 58 s on 16 vCPUs (AMD EPYC).", "r²SCAN single point with band energies, 2 runs (24 atoms, 36 k-points): 16 s (bands at 105 k-points) and 30 s (bands at 393 k-points) on 16 vCPUs (AMD EPYC).", "r²SCAN single point with band energies, 3 runs (24 atoms, 36 k-points): from 6 s (bands at 1 k-point) to 14 s (bands at 5 k-points) on 4 vCPUs (AMD EPYC), summing to 27 s.", "Together these used 30 vCPU-minutes."]}}